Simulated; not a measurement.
{"formula": "Ba3Sb2F", "space_group": "Cmcm", "property": "band gap", "method": {"name": "HSE06, without phonons or spin–orbit coupling, but for the values that name the coupling", "program": "dft", "known_error": "In our tests HSE06 closed several narrow gaps, of up to 0.3 eV, and an optical one of 0.75 eV. A zero can also be false where the real crystal has a lower symmetry."}, "notes": ["The calculation keeps the crystal's symmetry, so it could miss a gap that needs orbitals or charges to order, or atoms to pair."], "values": {"band_gap_eV": 0.0, "band_gap_with_spin_orbit_eV": 0.0}, "structure": {"cell": {"a": 4.586, "b": 24.308, "c": 7.396}, "sites": [["Ba", "4c", 0, 0.2143, 0.25], ["Ba", "8f", 0, 0.4137, 0.0159], ["Sb", "4c", 0, 0.0082, 0.25], ["Sb", "4c", 0, 0.8237, 0.25], ["F", "4c", 0, 0.6555, 0.25]], "relaxed_in": "r²SCAN+rVV10", "starting_structure": "a calculated one from the Alexandria database"}, "ground_state": {"method": "r²SCAN+rVV10", "program": "dft", "energy_above_hull_meV_per_atom": 65, "band_gap_eV": 0.0, "band_gap_with_spin_orbit_eV": 0.0, "magnetic_order": "none"}, "notes_on_the_results": {"notes": ["When HSE06 is made self-consistent with spin–orbit coupling, there is still no gap."]}, "run_times": {"this_property": ["HSE06 single point with band energies (12 atoms, 36 k-points, bands at 7 k-points): 27 s on 16 vCPUs (Intel Xeon).", "r²SCAN+SOC single point with band energies (12 atoms, 80 k-points, with a search for the band edges over many further k-points): 25 s on 16 vCPUs (AMD EPYC).", "HSE06+SOC single point with band energies (12 atoms, 36 k-points, bands at 3 k-points): 4.1 min on 32 vCPUs (Intel Xeon).", "r²SCAN single point (12 atoms, 20 k-points): 16 s on 4 vCPUs (Intel Xeon).", "r²SCAN single point (12 atoms, 288 k-points): 19 s on 16 vCPUs (Intel Xeon).", "r²SCAN single point with band energies (12 atoms, 120 k-points, bands at 123 k-points): 38 s on 16 vCPUs (Intel Xeon).", "Together these used 2.7 vCPU-hours."]}}